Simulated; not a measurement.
{"formula": "W2(PO4)3", "space_group": "R-3", "property": "Bader charges", "method": {"name": "r²SCAN+U (U = 3 eV on W), with Bader's analysis of the density", "program": "our DFT code", "known_error": "In our tests on over 100 crystals, our DFT code's and VASP's mean charges of an element differed by 0.01 e in the median, and by about 0.3 e at most, in perchlorates, where our DFT code's match a calculation with all the electrons."}, "notes": ["Sites are numbered by element in the order of the structure's list, and are given only where an element's atoms differ by 0.05 e or more.", "A Bader charge is not an oxidation state: in a salt it's usually smaller, and in an alloy it also counts how the atoms share the space.", "Our own script averages the atoms' charges, and gives any maximum of the density on a bond between two like atoms of a non-metal or metalloid to those atoms.", "The values leave out spin–orbit coupling.", "The remaining notes are on the crystal's structure and ground state.", "The gap in r²SCAN+U may be too narrow, but a U on Mo or W can also open a gap in a crystal that is really a metal.", "The magnetic orders were compared without spin–orbit coupling, which is strong on W, and can change which is lowest.", "r²SCAN+U can choose the wrong magnetic order, or give one to a crystal that really has none."], "values": {"mean_charges_e": {"W": 2.88, "P": 3.92, "O": -1.46}, "charges_of_unlike_sites_e": {"W1": 3.06, "W2": 2.7, "O1": -1.43, "O2": -1.44, "O3": -1.49, "O4": -1.48}, "mean_basin_volumes_Å3": {"W": 10.4, "P": 2.7, "O": 16.1}}, "structure": {"cell": {"a": 8.573, "c": 22.267}, "sites": [["W", "6c", 0, 0, 0.1421], ["W", "6c", 0, 0, 0.3549], ["P", "18f", 0.0019, 0.2835, 0.7504], ["O", "18f", -0.0028, 0.8131, 0.9082], ["O", "18f", 0.0085, 0.8137, 0.1901], ["O", "18f", 0.07, 0.2216, 0.4059], ["O", "18f", 0.0682, 0.212, 0.7]], "relaxed_in": "r²SCAN+U (U = 3 eV on W)", "starting_structure": "a calculated one from the Materials Project"}, "ground_state": {"method": "r²SCAN+U", "program": "our DFT code", "energy_above_hull_meV_per_atom": 6, "magnetic_order": "antiferromagnetic"}, "notes_on_the_results": {"notes": ["The basins leave out 6% of the cell, where the density is under 0.001 electrons per bohr³."]}, "run_times": {"this_property": ["Our DFT code, r²SCAN+U single point with Bader charges (34 atoms, 98 k-points, spin-polarised): 76 s on 16 vCPUs (AMD EPYC)."]}}